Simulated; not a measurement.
{"formula": "RbSnI2Br", "space_group": "P2_1/m", "property": "Bader charges", "method": {"name": "r²SCAN+rVV10, with Bader's analysis of the density", "program": "our DFT code", "known_error": "In our tests on over 100 crystals, our DFT code's and VASP's mean charges of an element differed by 0.01 e in the median, and by about 0.3 e at most, in perchlorates, where our DFT code's match a calculation with all the electrons."}, "notes": ["A Bader charge is not an oxidation state: in a salt it's usually smaller, and in an alloy it also counts how the atoms share the space.", "Our own script averages the atoms' charges, and gives any maximum of the density on a bond between two like atoms of a non-metal or metalloid to those atoms.", "The values leave out spin–orbit coupling.", "The remaining notes are on the crystal's structure and ground state.", "The gap of a halide in r²SCAN+rVV10 is typically 25 to 35% too narrow, by our tests."], "caution": "The crystal's structure or ground state is in some doubt; see the notes after the results.", "values": {"mean_charges_e": {"Rb": 0.84, "Sn": 1.0, "I": -0.6, "Br": -0.65}, "mean_basin_volumes_Å3": {"Rb": 30.2, "Sn": 27.4, "I": 52.4, "Br": 44.8}}, "structure": {"cell": {"a": 6.182, "b": 8.569, "c": 8.426, "beta": 107.37}, "sites": [["Rb", "2e", 0.1837, 0.25, 0.3251], ["Sn", "2e", 0.4669, 0.25, 0.9456], ["I", "4f", 0.3239, 0.5057, 0.6975], ["Br", "2e", 0.8816, 0.25, 0.9119]], "relaxed_in": "r²SCAN+rVV10", "starting_structure": "a calculated one, made by putting other elements into a structure from the Materials Project or the Crystallography Open Database and relaxing it with the learned potential PET-OMat"}, "ground_state": {"method": "r²SCAN+rVV10", "program": "our DFT code", "energy_above_hull_meV_per_atom": 47, "magnetic_order": "none"}, "notes_on_the_results": {"notes": ["The basins leave out 3% of the cell, where the density is under 0.001 electrons per bohr³.", "The remaining notes are on the crystal's structure and ground state.", "The crystal's relaxation moved far from the starting structure."]}, "run_times": {"this_property": ["Our DFT code, r²SCAN+rVV10 single point with Bader charges (10 atoms, 108 k-points): 14 s on 16 vCPUs (Intel Xeon)."]}}